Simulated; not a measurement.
{"formula": "BaPd2InSb", "space_group": "P4/nmm", "property": "electric field gradients and quadrupole couplings", "method": {"name": "r²SCAN", "program": "our DFT code", "known_error": "In our tests on 74 crystals, 83 quadrupole couplings of various elements lay typically 10% from the measured ones, and within 25% four times in five, though small ones can be far off."}, "notes": ["The gradients are for atoms at rest. Vzz is the tensor's principal value of largest size. A coupling is the size of eQVzz/h, for the isotope's tabulated quadrupole moment Q (Stone, IAEA, INDC(NDS)-0833, 2021). A site's number counts its element's sites in the structure's order.", "Spin–orbit coupling is left out, which can move the gradients at and beside In and Sb. In our tests it moved some heavy elements' by next to nothing, and Bi's in Bi₂Se₃ by over half."], "caution": "Some of these results are doubtful; see the notes after them.", "structure": {"origin_choice": 2, "cell": {"a": 4.739, "c": 10.909}, "sites": [["Ba", "2c", 0.25, 0.25, 0.2388], ["Pd", "2a", 0.75, 0.25, 0], ["Pd", "2c", 0.25, 0.25, 0.6305], ["In", "2b", 0.75, 0.25, 0.5], ["Sb", "2c", 0.25, 0.25, 0.8773]], "relaxed_in": "r²SCAN", "starting_structure": "a calculated one from the Open Quantum Materials Database"}, "values": {"sites": {"Ba": {"Vzz_1e21_V_per_m2": 2.31, "asymmetry": 0.0, "isotope": "137Ba", "quadrupole_coupling_size_MHz": 13.2, "highest_NQR_line_MHz": 6.59}, "Pd1": {"Vzz_1e21_V_per_m2": 2.72, "asymmetry": 0.0, "isotope": "105Pd", "quadrupole_coupling_size_MHz": 43.4, "highest_NQR_line_MHz": 13.0}, "Pd2": {"Vzz_1e21_V_per_m2": -3.16, "asymmetry": 0.0, "isotope": "105Pd", "quadrupole_coupling_size_MHz": 50.5, "highest_NQR_line_MHz": 15.1}, "In": {"Vzz_1e21_V_per_m2": 3.06, "asymmetry": 0.0, "isotope": "115In", "quadrupole_coupling_size_MHz": 57.1, "highest_NQR_line_MHz": 9.52}, "Sb": {"Vzz_1e21_V_per_m2": 5.78, "asymmetry": 0.0, "Vzz_axis": "along c (towards a neighbouring Pd)", "isotope": "121Sb", "quadrupole_coupling_size_MHz": 75.8, "highest_NQR_line_MHz": 22.8}}}, "ground_state": {"method": "r²SCAN", "program": "our DFT code", "energy_above_hull_meV_per_atom": 49, "magnetic_order": "none"}, "notes_on_the_results": {"notes": ["By Löwdin's projections, Sb's p orbital along the axis of Vzz holds 1.12 electrons, and the two across it 1.19 each on average. These counts move charge from anions to cations, so they compare only between sites with like neighbours, and to about 0.03 electron. In our tests an imbalance of under 0.2 electron followed the gradient poorly.", "The gradient at Pd1 and Pd2 is what is left of large parts that cancel. In our repeats of gradients over 0.3 × 10²¹ V/m² that passed our other checks, our DFT code's and VASP's sizes differed by over a quarter at 3 of 36 sites of Pd and 12 of 55 of Pt.", "At Ba, Pd1, Pd2 and In, a coarser mesh of k-points may change the gradient by up to a quarter, or by 0.04 × 10²¹ V/m² where it is small."]}, "run_times": {"this_property": ["Our DFT code, r²SCAN single point with electric field gradients, 2 runs (10 atoms): 11 s (768 k-points) and 26 s (1,620 k-points) on 16 vCPUs (AMD EPYC).", "Our DFT code, r²SCAN single point (10 atoms, 384 k-points): 34 s on 4 vCPUs (AMD EPYC).", "Together these used 12 vCPU-minutes."]}}